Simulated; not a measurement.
{"formula": "Ba3Ga4Al2", "space_group": "C2/m", "property": "Bader charges", "method": {"name": "r²SCAN, with Bader's analysis of the density", "program": "our DFT code", "known_error": "In our tests on over 100 crystals, our DFT code's and VASP's mean charges of an element differed by 0.01 e in the median, and by about 0.3 e at most, in perchlorates, where our DFT code's match a calculation with all the electrons."}, "notes": ["Sites are numbered by element in the order of the structure's list, and are given only where an element's atoms differ by 0.05 e or more.", "A Bader charge is not an oxidation state: in a salt it's usually smaller, and in an alloy it also counts how the atoms share the space.", "Our own script averages the atoms' charges, and gives any maximum of the density on a bond between two like atoms of a non-metal or metalloid to those atoms.", "Electrons between the atoms, as in an electride, count as an atom's unless the density has a maximum there."], "structure": {"cell": {"a": 13.027, "b": 4.395, "c": 9.533, "beta": 111.23}, "sites": [["Ba", "2a", 0, 0, 0], ["Ba", "4i", 0.3978, 0, 0.3266], ["Ga", "4i", 0.1489, 0, 0.4264], ["Ga", "4i", 0.268, 0, 0.9458], ["Al", "4i", 0.3135, 0, 0.6969]], "relaxed_in": "r²SCAN", "starting_structure": "a calculated one from the Alexandria database"}, "values": {"mean_charges_e": {"Ba": 1.16, "Ga": -1.11, "Al": 0.49}, "charges_of_unlike_sites_e": {"Ba1": 1.21, "Ba2": 1.13, "Ga1": -1.28, "Ga2": -0.95}, "mean_basin_volumes_Å3": {"Ba": 29.7, "Ga": 31.2, "Al": 20.2}}, "ground_state": {"method": "r²SCAN", "program": "our DFT code", "energy_above_hull_meV_per_atom": 32, "magnetic_order": "none"}, "run_times": {"this_property": ["Our DFT code, r²SCAN single point with Bader charges (9 atoms, 400 k-points): 13 s on 16 vCPUs (AMD EPYC)."]}}